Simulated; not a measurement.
{"formula": "K3Fe2Se4", "space_group": "Pnma", "property": "refractive index and optical absorption", "method": {"name": "r²SCAN+rVV10 by independent particles, moved to HSE06's gap, without excitons, local fields, phonons or spin–orbit coupling", "program": "dft", "known_error": "We have no test on magnets, and in our tests on 54 other crystals with direct gaps over 1.2 eV, it missed the refractive index measured below the gap by 3% on average."}, "notes": ["In a magnet one shift for all transitions is crude, and those within an ion's own shell, which colour many such crystals, are missing.", "HSE06 can open a false gap in a magnetic chalcogenide, pnictide or intermetallic compound of V, Cr, Fe, Co or Ni that is really a metal, or make a real gap far too wide: in one of our tests three times the measured one.", "The onsets share the error of HSE06's gap. In our tests on 44 magnetic insulators of 3d metals, HSE06 missed the measured gap, mostly an edge of absorption, by 0.7 eV on average, and was usually too wide.", "The remaining notes are on the crystal's structure and ground state.", "Without a U, the gap in r²SCAN+rVV10 of a compound with moments on an open d shell can be several times too narrow.", "r²SCAN+rVV10 can choose the wrong magnetic order, or give one to a crystal that really has none."], "values": {"refractive_index_at_long_wavelengths": 2.2, "electronic_permittivity": 4.85, "refractive_index_at_589_nm": 2.42, "refractive_index_at_589_nm_by_polarisation": {"along a": 2.28, "along b": 2.68, "along c": 2.28}, "birefringence_at_long_wavelengths": 0.242, "birefringence_at_589_nm": 0.4, "abbe_number": null, "onset_of_direct_absorption_at_1_per_μm_eV": 2.53, "onset_above_band_gap_eV": 0.11, "onset_of_direct_absorption_at_10_per_μm_eV": 2.71, "direct_absorption_at_589_nm_per_μm": 0, "efficiency_of_an_ideal_solar_cell_0.5_μm_thick_by_direct_absorption_percent": 11.6}, "structure": {"cell": {"a": 7.434, "b": 11.078, "c": 11.983}, "sites": [["K", "4c", 0.0848, 0.25, 0.2359], ["K", "8d", 0.0703, 0.0703, 0.8654], ["Fe", "8d", 0.0468, 0.1296, 0.5295], ["Se", "4c", 0.3037, 0.25, 0.4654], ["Se", "4c", 0.4025, 0.25, 0.8291], ["Se", "8d", 0.1573, 0.557, 0.6121]], "relaxed_in": "r²SCAN+rVV10", "starting_structure": "a measured one from the Crystallography Open Database"}, "ground_state": {"method": "r²SCAN+rVV10", "program": "dft", "energy_above_hull_meV_per_atom": 0, "magnetic_order": "antiferromagnetic"}, "notes_on_the_results": {"notes": ["Every transition is moved up by 1.15 eV, which makes the least direct gap 2.46 eV, as in HSE06. The band gap in HSE06 is 2.42 eV, and without phonons nothing is absorbed between the two.", "The transition across r²SCAN+rVV10's least direct gap, at Γ, is forbidden or nearly so: its Kane energy 2|p|²/m is under 0.01 eV. The first transition at that point whose mean Kane energy is 1 eV or more lies 1.76 eV higher.", "The polarisations' onsets lie close together: their spread, from where one reaches 1 per μm to where all do, is 0.01 eV.", "Up to 9 eV, the mean ε₂, smoothed by 0.1 eV, has peaks of 4.5 at 3.3 eV, 3.4 at 5.2 eV and 5.4 at 8.3 eV.", "The mean index rises by 0.4594 from 656 to 486 nm, for an Abbe number of 3.1, which doesn't count, since the crystal absorbs at or near those wavelengths.", "Sunlight (AM1.5G) offers 7.2 mA/cm² above the band gap of 2.42 eV, of which a film 500 nm thick on a mirror, with no reflection at its front, absorbs 5.9. With only the radiative loss of a perfect absorber with that gap, a film's efficiency would be 11.6%."]}, "run_times": {"this_property": ["HSE06 single point with band energies (36 atoms, 4 k-points, bands at 6 k-points, spin-polarised): 77 s on 32 vCPUs (AMD EPYC).", "r²SCAN+rVV10 single point with independent-particle optics (36 atoms, 54 k-points, 461 bands, k·p interpolation between the k-points, spin-polarised): 5.3 min on 16 vCPUs (AMD EPYC).", "r²SCAN+rVV10 single point with independent-particle optics (36 atoms, 54 k-points, 1 k-point for the optics, 95 empty bands, spin-polarised): 4.1 min on 16 vCPUs (AMD EPYC).", "Together these used 3.2 vCPU-hours."]}}